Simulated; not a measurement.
{"formula": "Li2SbAsS4", "space_group": "Imma", "property": "band gap", "method": {"name": "HSE06, without phonons or spin–orbit coupling, but for the values that name the coupling", "program": "dft", "known_error": "In our tests on 150 semiconductors to which it gave 1 to 4 eV, HSE06 missed the measured gap by 0.3 eV on average, and was up to about 1 eV too narrow in ionic ones."}, "notes": ["HSE06's band edges were sought on its k-mesh, at points where the ground state's bands lie at or near their edges, and where its own levels pointed to a narrower gap. So a place that symmetry doesn't fix is usually taken from those bands, and is only rough.", "The change that spin–orbit coupling makes to the gap is from HSE06 made self-consistent with it.", "Coordinates of k are in the reciprocal axes of the conventional cell."], "values": {"band_gap_eV": 1.65, "gap_type": "indirect", "valence_top_at": "zone-boundary point k = (0, 0, 1)", "conduction_bottom_at": "near k = (0, 0.33, 0.32)", "least_direct_gap_eV": 2.06, "least_direct_gap_at": "near k = (0.39, 0, 0.37)", "band_gap_with_spin_orbit_eV": 1.63, "least_direct_gap_with_spin_orbit_eV": 2.02}, "structure": {"cell": {"a": 7.501, "b": 7.644, "c": 10.695}, "sites": [["Li", "4a", 0, 0, 0], ["Li", "4c", 0.25, 0.25, 0.25], ["Sb", "4b", 0, 0, 0.5], ["As", "4d", 0.25, 0.25, 0.75], ["S", "8h", 0, 0.0114, 0.7547], ["S", "8i", 0.241, 0.25, 0.9945]], "relaxed_in": "r²SCAN", "starting_structure": "a calculated one from the Alexandria database"}, "ground_state": {"method": "r²SCAN", "program": "dft", "energy_above_hull_meV_per_atom": 93, "band_gap_eV": 1.3, "band_gap_with_spin_orbit_eV": 1.27, "magnetic_order": "none"}, "run_times": {"this_property": ["HSE06 single point with band energies, 2 runs (16 atoms): 15 s (16 k-points, bands at 3 k-points) and 20 s (48 k-points, bands at 10 k-points) on 16 vCPUs (Intel Xeon).", "HSE06+SOC single point with band energies (16 atoms, 16 k-points, bands at 3 k-points): 1.8 min on 16 vCPUs (Intel Xeon).", "Together these used 38 vCPU-minutes."]}}